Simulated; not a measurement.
{"formula": "PaRuPt2", "space_group": "P4/mmm", "property": "plasma frequency and Fermi velocity", "method": {"name": "r²SCAN", "program": "The DFT code and BoltzTraP2 26.3.1", "known_error": "In our tests on 28 metals, its plasma frequencies missed the measured ones by 13% in the median and were mostly too high, most of all in the magnets Fe and FeSn, at 1.7 and 2.6 times the measured."}, "notes": ["BoltzTraP2 interpolated the bands from 648 irreducible k-points. The sums over the Fermi surface are at 300 K, without spin–orbit coupling. The plasma frequency is Drude's, unscreened. All electrons are taken to have one mean free path λ, which isn't calculated. Correlations that make electrons heavier are left out.", "In reality an actinide's 5f bands are much changed by spin–orbit coupling and by correlation, which are left out, so these figures are only a rough guide wherever those bands reach the Fermi level.", "The remaining notes are on the crystal's structure and ground state.", "Few compounds of Pa have been made, so a missing competing phase is likelier than usual.", "DFT can miss strong correlation in the 5f bands of protactinium, so the real states at the Fermi level may be quite different."], "values": {"plasma_frequency_eV": 4.55, "rms_fermi_velocity_1e5_m_per_s": 4.0, "resistivity_times_mean_free_path_1e-16_ohm_m2": 10.9, "lowest_plasma_frequency_eV": 4.41, "highest_plasma_frequency_eV": 4.82, "resistivity_times_mean_free_path_along_best_axis_1e-16_ohm_m2": 9.05, "resistivity_times_mean_free_path_along_worst_axis_1e-16_ohm_m2": 12.1}, "structure": {"cell": {"a": 3.996, "c": 4.296}, "sites": [["Pa", "1a", 0, 0, 0], ["Ru", "1c", 0.5, 0.5, 0], ["Pt", "2e", 0, 0.5, 0.5]], "relaxed_in": "r²SCAN", "starting_structure": "a calculated one from the Open Quantum Materials Database"}, "ground_state": {"method": "r²SCAN", "program": "dft", "energy_above_hull_meV_per_atom": 0, "magnetic_order": "none"}, "notes_on_the_results": {"notes": ["The plasma frequency is 4.41 eV in the ab plane and 4.82 along c, with a root mean square of 4.55. On their own k-mesh, these sums have 0.85 states per eV and atom at the Fermi level.", "The resistivity times λ is 12.1 × 10⁻¹⁶ Ω m² in the ab plane and 9.05 along c, with a harmonic mean of 10.9."]}, "run_times": {"this_property": ["r²SCAN single point with band energies, 5 runs (4 atoms, 588 k-points): from 12 s (bands at 648 k-points) to 21 s (bands at 320 k-points) on 4 vCPUs (Intel Xeon), summing to 79 s.", "BoltzTraP2, band interpolation and Boltzmann transport, 3 runs (4 atoms, 5 bands): from 8 s (112 irreducible k-points) to 12 s (648 irreducible k-points) on 4 vCPUs (AMD EPYC), summing to 30 s.", "Together these used 7.3 vCPU-minutes."]}}